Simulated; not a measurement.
{"formula": "Fe2Mo2O7(SeO3)2·H2O", "space_group": "C2/c", "property": "orbital make-up of the electronic states", "method": {"name": "r²SCAN+U (U = 2.5 eV on Fe and 2.7 eV on Mo), with Löwdin's projections of the states", "program": "our DFT code", "known_error": "In our tests on eleven compounds of Cr to Ni, VASP's U, which acts on other orbitals than our DFT code's, gave the d states 1 to 9 points more of the valence edge, in one made the lowest empty state another band's, and moved the d states' centre up by up to 0.4 eV and the anion's p down by up to 0.6 in the five where those were compared, while another choice of orbitals often changes a share by 10 to 60% of itself."}, "notes": ["Our DFT code projects the states on free atoms' orbitals, made orthogonal by Löwdin's method, and our own script averages over energy, so counts and shares are approximate.", "A shell's centre is the mean energy of the middle 80% of its filled states, over all its element's atoms, and its marks are the means around their 10% and 90% points. Its count includes its share of the bonds, so a formally empty shell has one too.", "What a shell has below the lowest energy that is counted, as in the 2s bands of N, O and F, is left out, so its count can be short.", "Energies are from the valence-band top, and states are counted down to −12 eV. A shell may have gaps between its marks, so its centre is a mean and needn't be a level. Weight in a distant band can pull a mark far out, and the centre too.", "The U lowers the filled states of the shell that it acts on and raises the empty ones, so these figures depend on its size.", "The shares of the highest filled and the lowest empty state are means over any states that are degenerate with them. Those within 0.3 eV can differ, since a flatter band nearby can outweigh that state.", "The rest of the states lies in shells that aren't named, such as most elements' outer s, or in no orbital, as between the atoms. Most metals' empty p shells aren't projected on, so their neighbours' counts and shares take in part of that weight.", "These states are calculated without spin–orbit coupling, which would split Se 4p.", "The remaining notes are on the crystal's structure and ground state.", "In our tests on oxides, the gap in r²SCAN with a U missed measured ones by 0.5 eV on average, and was about as often too wide as too narrow.", "r²SCAN+U can choose the wrong magnetic order, or give one to a crystal that really has none."], "structure": {"cell": {"a": 19.921, "b": 5.473, "c": 13.501, "beta": 132.24}, "sites": [["Fe", "8f", 0.2322, 0.1498, 0.3739], ["Mo", "8f", 0.1045, 0.1411, 0.9126], ["H", "8f", 0.0319, 0.2853, 0.2345], ["Se", "8f", 0.1234, 0.3511, 0.6738], ["O", "4e", 0, 0.1797, 0.25], ["O", "4e", 0, 0.7107, 0.25], ["O", "8f", 0.065, 0.0655, 0.987], ["O", "8f", 0.1322, 0.3903, 0.2517], ["O", "8f", 0.1417, 0.1283, 0.7817], ["O", "8f", 0.1688, 0.4024, 0.9978], ["O", "8f", 0.1891, 0.1083, 0.4769], ["O", "8f", 0.2252, 0.3282, 0.7187]], "relaxed_in": "r²SCAN+U (U = 2.5 eV on Fe and 2.7 eV on Mo)", "starting_structure": "a calculated one from the Materials Project"}, "values": {"filled_shells": {"Fe 3d": {"electrons_per_atom": 5.6, "centre_eV": -5.65, "lower_mark_eV": -7.0, "upper_mark_eV": -1.8}, "Mo 4d": {"electrons_per_atom": 3.3, "centre_eV": -4.08, "lower_mark_eV": -5.9, "upper_mark_eV": -2.5}, "H 1s": {"electrons_per_atom": 0.3, "centre_eV": -7.55, "lower_mark_eV": -8.1, "upper_mark_eV": -4.1}, "Se 4p": {"electrons_per_atom": 2.1, "centre_eV": -4.63, "lower_mark_eV": -6.7, "upper_mark_eV": -1.0}, "O 2p": {"electrons_per_atom": 4.9, "centre_eV": -2.72, "lower_mark_eV": -6.2, "upper_mark_eV": -0.7}}, "shares_within_0.3_eV_of_the_valence_band_top_percent": {"O 2p": 75, "Fe 3d": 8, "Se 4p": 7, "Mo 4d": 1, "the rest": 9}, "shares_within_0.3_eV_of_the_conduction_band_bottom_percent": {"Fe 3d": 81, "O 2p": 8, "Mo 4d": 7, "Se 4p": 2, "the rest": 2}, "shares_of_the_highest_filled_state_percent": {"O 2p": 75, "Fe 3d": 8, "Se 4p": 7, "Mo 4d": 1, "the rest": 9}, "shares_of_the_lowest_empty_state_percent": {"Fe 3d": 74, "Mo 4d": 14, "O 2p": 9, "Se 4p": 1, "the rest": 2}}, "ground_state": {"method": "r²SCAN+U", "program": "our DFT code", "energy_above_hull_meV_per_atom": 0, "magnetic_order": "antiferromagnetic"}, "run_times": {"this_property": ["Our DFT code, r²SCAN+U single point with density of states (88 atoms, 3×3×3 k-mesh, 6×6×6 k-mesh for the density of states, spin-polarised): 32 min on 16 vCPUs (AMD EPYC)."]}}